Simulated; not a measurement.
{"step": "Al(N(CH3)2)(EtCp)* → Al(EtCp)* + N(CH3)2*", "abbreviations": {"EtCp": "ethylcyclopentadienyl, C7H9"}, "face": "CoAl(110)", "about": "Part of a network of reactions for the thermal atomic layer deposition of CoAl on itself. The slab was cut from the crystal at rev-vdW-DF2's lattice (a = 2.839 Å), and is 6.2 Å thick, with its lowest 50% of atoms held and Al and Co outermost. It's the face that NiAl and RhAl have lowest in rev-vdW-DF2, and its surface energy is 5% above that of CoAl's own lowest, (210), at the middle of the film's range of chemical potentials. In rev-vdW-DF2's tests of this slab with Cl, CO and an adatom, a finer k-mesh than the energies' moved an energy of adsorption by up to 0.02 eV (0.8%), a wider cell (where the site was the same) by 0.006 eV (0.3%), and more held layers by 0.04 eV (1.9%), where the percentages are of those energies' mean size. The clean slab has no moment in rev-vdW-DF2, but r²SCAN+rVV10 has a magnetic state that is 41 meV an atom lower, which isn't used.", "method": "Plane-wave PAW DFT in our DFT code. rev-vdW-DF2 made the structures and vibrations, from starts that learned potentials proposed, and r²SCAN+rVV10, optB88-vdW and RPBE are single points on those structures. optB88-vdW is close kin to rev-vdW-DF2, so their agreement shows little, and RPBE has no dispersion, so it binds large fragments too weakly. A star marks what is adsorbed. Each fragment is alone in its cell on a clean face, where a film that grows is crowded and rough. Energies are electronic, with no zero-point energy unless they say so. The slab is Al56Co56, with its lowest 56 atoms held, in a cell of 1.60 nm² by 25 Å, with a dipole correction. Its k-mesh is 2×2 shifted for structures and 2×2 shifted for energies, which are extrapolated from a Gaussian smearing of 0.2 eV. Each energy had a search for lower electronic states. rev-vdW-DF2's also tested for a magnet, and the other methods have spin only where it found one. Wavenumbers are with the slab held still, so by the reduced mass the stretch of a bond to one of its atoms is too low, by up to about half where that atom is much the lighter. Reactants and products are each at their lowest found, and apart, from runs that aren't among those timed here. Atoms count as bonded within 1.22 times the sum of their covalent radii plus 0.1 Å, and hollows of different stacking aren't told apart.", "search": "The learned potential PET-MAD began 18 scans and 40 guesses with the bonds half made, and refined the lowest, which it also tried at 24 other places. Another learned potential climbed from 32 copies of the lowest tops. DFT tried 3 of the lowest paths, and a lower one may exist. Moves between sites and conformers are taken to be faster than the step. One calculator jumped between all these structures, which is the likely cause of any warning on its trajectory's energy.", "known_errors": ["Against 15 barriers of small molecules on Ru, Rh, Ir and NiAl, derived from measurements (three are those of functionals that match molecular beams, one of them RPBE), the mean absolute error was 0.41 eV (46% of the mean size) in rev-vdW-DF2, 0.50 (55%) in r²SCAN+rVV10, 0.35 (39%) in optB88-vdW and 0.16 (18%) in RPBE. On average rev-vdW-DF2 put the 7 from the gas 0.56 eV (77%) too low, the 5 splittings on the surface 0.29 eV (31%) too low and the 3 recombinations 0.28 eV (22%) too high. In rev-vdW-DF2, 29 differences between them of over 0.2 eV (0.87 on average) were 58% off, and 86% had the right sign. So rev-vdW-DF2 missed our pass mark (0.2 eV and 25%, with differences under 50% off and 85% right in sign). RPBE met it. Trends between faces are barely tested. No measured case had a halogen, a precursor or a large ligand, or was on Mo or a silicide.", "In all 26 whole reactions that were checked against tabulated enthalpies (of metal halides, carbonyls and RuO₄), all four methods put the way from the gaseous precursor to the film too far uphill, by a mean 1.6 to 1.9 eV a molecule (47% to 57% of the mean size). Their spread doesn't show this error, and how it's shared among the steps is unknown.", "A random 162 steps were searched again on PET-MAD alone, about three times as hard and from another seed. In rev-vdW-DF2 its top was over 0.1 eV lower (about 14% of a typical barrier) in 24, and that much higher in 11. Only 10 of the lower ones were converged saddles that lead to the products, and those were at most 0.5 eV lower.", "As a test of the program alone, VASP made r²SCAN+rVV10 single points on the same structures for 1099 steps of smaller fragments without spin. Its barriers differed from our DFT code's by a mean 0.004 eV (0.6% of their mean size), and by at most 0.03."], "outcome": "The top is a saddle that was converged on DFT's forces, with a negative curvature along its mode. DFT relaxations from its two sides gave the structures before and after it. Those could stop at 0.05 eV/Å, so either may be a shelf and no true minimum.", "top_above_the_reactants_eV": {"rev-vdW-DF2": 1.06, "r²SCAN+rVV10": 1.23, "optB88-vdW": 0.87, "RPBE": 0.85, "range": "0.38 eV, 38% of their mean size (0.36 eV without RPBE)"}, "reaction_energy_eV": {"rev-vdW-DF2": 0.27, "r²SCAN+rVV10": 0.29, "optB88-vdW": 0.14, "RPBE": -0.06, "range": "0.35 eV, 184% of their mean size (0.15 eV without RPBE)", "signs": "differ, but only by RPBE's"}, "rates": {"about": "By transition-state theory, at kT/h over the highest in free energy of the top and the two sides, with no tunnelling, diffusion or count of equivalent paths. Where two fragments meet, a constant is per site, and is to be multiplied by both coverages. The adsorbate's atoms vibrate harmonically on a rigid slab, with imaginary modes and those under 50 cm⁻¹ raised to that, which understates the entropy of what is loosely bound.", "°C": [200, 300, 400], "forward": {"rev-vdW-DF2_zero_point_change_to_the_top_eV": 0.02, "rev-vdW-DF2_prefactor_over_the_top_at_300_°C_per_s": "1.5e+13", "log10_rate_constant_per_s": {"rev-vdW-DF2": [1.6, 3.7, 5.1], "r²SCAN+rVV10": [-0.2, 2.2, 3.8], "optB88-vdW": [3.7, 5.4, 6.5], "RPBE": [3.8, 5.5, 6.6], "range": [4.0, 3.3, 2.8], "range_without_RPBE": [3.9, 3.2, 2.7]}}, "backward": {"rev-vdW-DF2_zero_point_change_to_the_top_eV": -0.03, "rev-vdW-DF2_prefactor_over_the_top_at_300_°C_per_s": "8.0e+12", "log10_rate_constant_per_s": {"rev-vdW-DF2": [4.7, 6.2, 7.2], "r²SCAN+rVV10": [3.2, 4.9, 6.1], "optB88-vdW": [5.4, 6.8, 7.7], "RPBE": [3.5, 5.1, 6.3], "range": [2.2, 1.9, 1.6], "range_without_RPBE": [2.2, 1.9, 1.6]}}}, "in_rev-vdW-DF2": {"apart": {"Al(N(CH3)2)(EtCp)*": "Al to 2 Al and 2 Co; C to 1 Al and 1 Co (×2); C to 1 Co (×2); C to 1 Al", "Al(EtCp)*": "Al to 2 Al and 2 Co", "N(CH3)2*": "N to 1 Al and 1 Co; H to 1 Co"}, "along_the_path": {"before": {"eV_against_the_top_on_the_structures_mesh": -0.51, "parting_Al1–N22_Å": 1.95, "bonded": "Al to 2 Al and 2 Co; N to 1 Al"}, "top": {"eV_against_the_top_on_the_structures_mesh": 0.0, "parting_Al1–N22_Å": 2.49, "bonded": "Al to 2 Al and 2 Co; N to 1 Al"}, "after": {"eV_against_the_top_on_the_structures_mesh": -0.59, "parting_Al1–N22_Å": 3.5, "bonded": "Al to 2 Al and 2 Co; N to 1 Al and 1 Co; H to 1 Co"}}, "at_the_top": {"bonds_to_the_slab_Å": {"Al1–Co(s)": [2.38, 2.52], "Al1–Al(s)": [2.64, 2.9], "N22–Al(s)": [1.99]}, "own_bonds_Å": {"C2–C6": 1.52, "Al1–C9": 2.47, "C6–C9": 1.5, "C9–C10": 1.42, "Al1–C12": 2.52, "C10–C12": 1.41, "Al1–C14": 2.18, "C12–C14": 1.42, "Al1–C16": 2.15, "C9–C16": 1.43, "C14–C16": 1.45, "Al1–N22": 2.49, "C18–N22": 1.47, "N22–C23": 1.47}, "bader_charge_e": 0.11, "bader_charges_e": {"Al1": 1.62, "C2": 0.03, "C6": 0.06, "C9": -0.11, "C10": -0.12, "C12": -0.12, "C14": -0.32, "C16": -0.34, "C18": 0.3, "N22": -1.33, "C23": 0.3}, "work_function_eV": {"clean": 5.01, "with_it": 4.3}, "d_band_centre_of_the_bonded_atoms_when_clean_eV": -0.72, "largest_move_of_a_slab_atom_Å": 0.09, "wavenumbers_cm-1": "178i 35 46 58 63 85 103 125 143 157 178 191 216 225 235 241 268 305 312 339 415 456 473 579 597 613 750 767 777 819 841 879 884 903 974 1004 1010 1043 1046 1055 1058 1060 1092 1112 1181 1200 1207 1249 1298 1343 1358 1360 1363 1383 1396 1400 1414 1421 1425 1443 1447 1449 1468 2726 2861 2871 2888 2928 2930 2932 2941 2961 2993 3013 3105 3125 3135 3149", "structure_Å": "Al1 0.00 0.00 1.86; C2 -2.34 -2.57 3.93; H3 -1.63 -2.91 3.17; H4 -3.19 -3.27 3.93; H5 -1.85 -2.63 4.92; C6 -2.82 -1.15 3.64; H7 -3.58 -0.84 4.38; H8 -3.35 -1.14 2.66; C9 -1.74 -0.11 3.61; C10 -1.90 1.25 3.23; H11 -2.83 1.69 2.87; C12 -0.67 1.92 3.34; H13 -0.48 2.96 3.08; C14 0.31 0.98 3.78; H15 1.34 1.20 4.04; C16 -0.36 -0.28 3.96; H17 0.08 -1.18 4.39; C18 2.78 -1.08 2.80; H19 2.98 -0.05 2.45; H20 3.74 -1.63 2.81; H21 2.41 -1.02 3.84; N22 1.78 -1.73 1.95; C23 1.46 -3.03 2.55; H24 0.92 -2.92 3.51; H25 2.37 -3.63 2.74; H26 0.79 -3.63 1.88; Al(s) -1.17 1.85 -0.04; Al(s) 1.24 -1.47 0.05; Co(s) 1.15 1.00 -0.16; Co(s) -1.10 -0.62 -0.16"}}, "notes": ["Whatever has over nine atoms other than H is in a wider cell than the rest. Each energy is taken against its own cell's clean slab."], "doubts": ["Some of these results are doubtful; see the notes after them."], "notes_on_the_results": {"doubts": ["Al(N(CH3)2)(EtCp)* had the program's warning on its electronic state: unconfirmed nonmagnetic state.", "Al(N(CH3)2)(EtCp)* has a ring that lies on the slab, and holds its Al by only one carbon, so it's well on the way to splitting."]}, "run_times": ["a search for a fragment's poses with the learned potential PET-MAD (138 atoms): 1,044 s on 16 vCPUs (AMD EPYC).", "a search for a step's saddles with the learned potential PET-MAD (138 atoms): 2,058 s on 16 vCPUs (Intel Xeon).", "rev-vdW-DF2 search for a saddle and its ends in our DFT code, with the learned potential PET-MAD choosing the steps (138 atoms): 2,390 s on 16 vCPUs (Intel Xeon).", "rev-vdW-DF2 relaxation of a slab in our DFT code (112 atoms): 90 s on 16 vCPUs (AMD EPYC).", "rev-vdW-DF2 single point on a slab in our DFT code, with a search for lower electronic states, 3 runs (112 to 138 atoms): 39 to 1,765 s each on 16 vCPUs (AMD EPYC).", "r²SCAN+rVV10 single point on a slab in our DFT code, with a search for lower electronic states, 2 runs (112 to 138 atoms): 229 to 497 s each on 16 vCPUs (AMD EPYC, Intel Xeon).", "optB88-vdW single point on a slab in our DFT code, with a search for lower electronic states, 2 runs (112 to 138 atoms): 59 to 142 s each on 16 vCPUs (AMD EPYC, Intel Xeon).", "RPBE single point on a slab in our DFT code, with a search for lower electronic states, 2 runs (112 to 138 atoms): 37 to 99 s each on 16 vCPUs (AMD EPYC, Intel Xeon).", "searches for saddles and their ends with a learned potential, and not DFT (138 atoms): 27 s on one shared H100.", "rev-vdW-DF2 force constants of an adsorbate by finite differences in our DFT code, 5 runs (138 atoms): 785 to 3,726 s each on 16 vCPUs (AMD EPYC, Intel Xeon)."]}